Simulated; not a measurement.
{"formula": "CsAu(IO3)4", "space_group": "C2", "property": "Mössbauer parameters", "of": {"nucleus": "197Au"}, "method": {"name": "r²SCAN", "program": "dft", "known_error": "Those of linear gold(I) were 11 to 38% too small, and those of square-planar gold(III) up to 1.9 mm/s off, most of all where the measured one is near zero."}, "notes": ["Spin–orbit coupling is left out, which can move the gradients at and beside Au and I. In our tests it moved some heavy elements' by next to nothing, and Bi's in Bi₂Se₃ by over half.", "The remaining notes are on the crystal's structure and ground state.", "In our tests on compounds of Rh, Ir, Pd, Pt or Au with oxygen or a halogen, the gap in r²SCAN was typically 30 to 50% narrower than HSE06's, which may itself be too wide."], "caution": "The crystal's structure or ground state is in some doubt; see the notes after the results.", "structure": {"cell": {"a": 13.882, "b": 5.673, "c": 8.477, "beta": 108.63}, "sites": [["Cs", "2a", 0, -0.0013, 0], ["Au", "2b", 0, 0.8193, 0.5], ["I", "4c", 0.155, 0.5262, 0.349], ["I", "4c", 0.1788, 0.5765, 0.8308], ["O", "4c", 0.0334, 0.455, 0.2042], ["O", "4c", 0.0986, 0.8389, 0.7283], ["O", "4c", 0.1184, 0.8257, 0.4139], ["O", "4c", 0.1517, 0.3624, 0.5292], ["O", "4c", 0.202, 0.699, 0.0361], ["O", "4c", 0.2069, 0.1661, 0.2076]], "relaxed_in": "r²SCAN", "starting_structure": "a measured one from the Crystallography Open Database"}, "values": {"sites": {"Au": {"isomer_shift_mm_per_s": null, "quadrupole_splitting_mm_per_s": 1.38, "Vzz_1e21_V_per_m2": 12.9, "asymmetry": 0.24, "Vzz_axis": "along b"}}}, "ground_state": {"method": "r²SCAN", "program": "dft", "energy_above_hull_meV_per_atom": 5, "magnetic_order": "none"}, "notes_on_the_results": {"notes": ["The parameters are for atoms at rest. Velocities are for the γ ray of 77.3 keV. The splitting has the sign of eQVzz, for the ground level's tabulated quadrupole moment Q of +547 mb (Stone, IAEA, INDC(NDS)-0833, 2021).", "At Au the isomer shift comes out as +0.68 mm/s.", "By Löwdin's projections in the DFT code, Au's d orbitals hold 8.98 electrons, and dxy + dx²−y² − (dxz + dyz)/2 − dz² is −0.73, with z along the axis of Vzz. These counts move charge from anions to cations, so they compare only between sites with like neighbours, and to about 0.03 electron. A positive imbalance makes Vzz more positive, but uneven p orbitals, which aren't counted, often outweigh it.", "The isomer shift is against a source in Pt, from the density at the nucleus by a straight line that is fitted to the measured shifts of 12 sites. It misses those by nearly a fifth of their range, so the shift isn't given as a value.", "The remaining notes are on the crystal's structure and ground state.", "The crystal lies 5 meV per atom above another structure of this formula, a measured one (COD 4336344) in space group P-1."]}, "run_times": {"this_property": ["r²SCAN single point with electric field gradients (18 atoms, 135 k-points): 58 s on 4 vCPUs (Intel Xeon).", "r²SCAN single point (18 atoms, 135 k-points): 21 s on 16 vCPUs (AMD EPYC).", "Together these used 9.5 vCPU-minutes."]}}